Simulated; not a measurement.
{"formula": "TaPd12Ga3", "space_group": "P4/mmm", "property": "electric field gradients and quadrupole couplings", "method": {"name": "r²SCAN", "program": "our DFT code", "known_error": "In our tests on 74 crystals, 83 quadrupole couplings of various elements lay typically 10% from the measured ones, and within 25% four times in five, though small ones can be far off."}, "notes": ["The gradients are for atoms at rest. Vzz is the tensor's principal value of largest size. A coupling is the size of eQVzz/h, for the isotope's tabulated quadrupole moment Q (Stone, IAEA, INDC(NDS)-0833, 2021). A site's number counts its element's sites in the structure's order.", "Spin–orbit coupling is left out, which can move the gradients at and beside Ta. In our tests it moved some heavy elements' by next to nothing, and Bi's in Bi₂Se₃ by over half."], "caution": "Some of these results are doubtful; see the notes after them.", "values": {"sites": {"Ta": {"Vzz_1e21_V_per_m2": null}, "Pd1": {"Vzz_1e21_V_per_m2": -9.68, "asymmetry": 0.0, "isotope": "105Pd", "quadrupole_coupling_size_MHz": 155, "highest_NQR_line_MHz": 46.4}, "Pd2": {"Vzz_1e21_V_per_m2": -5.31, "asymmetry": 0.0, "isotope": "105Pd", "quadrupole_coupling_size_MHz": 84.7, "highest_NQR_line_MHz": 25.4}, "Pd3": {"Vzz_1e21_V_per_m2": -6.19, "asymmetry": 0.0, "isotope": "105Pd", "quadrupole_coupling_size_MHz": 98.9, "highest_NQR_line_MHz": 29.7}, "Pd4": {"Vzz_1e21_V_per_m2": -8.81, "asymmetry": 0.04, "isotope": "105Pd", "quadrupole_coupling_size_MHz": 141, "highest_NQR_line_MHz": 42.2}, "Pd5": {"Vzz_1e21_V_per_m2": -6.04, "asymmetry": 0.14, "isotope": "105Pd", "quadrupole_coupling_size_MHz": 96.3, "highest_NQR_line_MHz": 28.8}, "Ga1": {"Vzz_1e21_V_per_m2": 0.07, "asymmetry": 0.0, "Vzz_axis": "along c", "isotope": "69Ga", "quadrupole_coupling_size_MHz": 0.308, "highest_NQR_line_MHz": 0.154}, "Ga2": {"Vzz_1e21_V_per_m2": 0.53, "asymmetry": 0.0, "Vzz_axis": "along c", "isotope": "69Ga", "quadrupole_coupling_size_MHz": 2.19, "highest_NQR_line_MHz": 1.1}}}, "structure": {"cell": {"a": 3.907, "c": 15.538}, "sites": [["Ta", "1a", 0, 0, 0], ["Pd", "1c", 0.5, 0.5, 0], ["Pd", "1d", 0.5, 0.5, 0.5], ["Pd", "2h", 0.5, 0.5, 0.2492], ["Pd", "4i", 0, 0.5, 0.1235], ["Pd", "4i", 0, 0.5, 0.3755], ["Ga", "1b", 0, 0, 0.5], ["Ga", "2g", 0, 0, 0.2584]], "relaxed_in": "r²SCAN", "starting_structure": "a calculated one from the Alexandria database"}, "ground_state": {"method": "r²SCAN", "program": "our DFT code", "energy_above_hull_meV_per_atom": 29, "magnetic_order": "none"}, "notes_on_the_results": {"notes": ["In 10²¹ V/m², Vzz comes out as −0.29 (asymmetry 0.00) at Ta. That isn't given as a value, since it changes much with the k-points.", "At Ga1, a coarser mesh of k-points changes the gradient by 9%.", "By Löwdin's projections, Ga1's p orbital along the axis of Vzz holds 0.68 electrons, and the two across it 0.69 each on average; Ga2's p orbital along the axis of Vzz holds 0.70 electrons, and the two across it 0.69 each on average. These counts move charge from anions to cations, so they compare only between sites with like neighbours, and to about 0.03 electron. In our tests an imbalance of under 0.2 electron followed the gradient poorly.", "The gradient at Pd1, Pd2, Pd3, Pd4 and Pd5 is what is left of large parts that cancel. In our repeats of gradients over 0.3 × 10²¹ V/m² that passed our other checks, our DFT code's and VASP's sizes differed by over a quarter at 3 of 36 sites of Pd and 12 of 55 of Pt.", "At Pd1, Pd2, Pd3, Pd4 and Pd5, a coarser mesh of k-points may change the gradient by up to a quarter, or by 0.04 × 10²¹ V/m² where it is small."]}, "run_times": {"this_property": ["Our DFT code, r²SCAN single point with electric field gradients (16 atoms, 768 k-points): 20 s on 16 vCPUs (AMD EPYC).", "Our DFT code, r²SCAN single point with electric field gradients (16 atoms, 392 k-points): 65 s on 4 vCPUs (Intel Xeon).", "Our DFT code, r²SCAN single point (16 atoms, 864 k-points): 26 s on 16 vCPUs (AMD EPYC).", "Together these used 17 vCPU-minutes."]}}